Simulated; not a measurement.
{"formula": "Ca2Ni3", "space_group": "Immm", "property": "plasma frequency and Fermi velocity", "method": {"name": "r²SCAN", "program": "The DFT code and BoltzTraP2 26.3.1", "known_error": "In our tests on 28 metals, its plasma frequencies missed the measured ones by 13% in the median and were mostly too high, most of all in the magnets Fe and FeSn, at 1.7 and 2.6 times the measured."}, "notes": ["BoltzTraP2 interpolated the bands from 941 irreducible k-points. The sums over the Fermi surface are at 300 K, without spin–orbit coupling. The plasma frequency is Drude's, unscreened. All electrons are taken to have one mean free path λ, which isn't calculated. Correlations that make electrons heavier are left out."], "caution": "The crystal's structure or ground state is in some doubt; see the notes after the results.", "values": {"plasma_frequency_eV": 3.26, "rms_fermi_velocity_1e5_m_per_s": 3.55, "resistivity_times_mean_free_path_1e-16_ohm_m2": 17.6, "lowest_plasma_frequency_eV": 2.59, "highest_plasma_frequency_eV": 3.76, "resistivity_times_mean_free_path_along_best_axis_1e-16_ohm_m2": 12.8, "resistivity_times_mean_free_path_along_worst_axis_1e-16_ohm_m2": 31.2}, "structure": {"cell": {"a": 4.119, "b": 4.926, "c": 8.727}, "sites": [["Ca", "4i", 0, 0, 0.3058], ["Ni", "2b", 0, 0.5, 0.5], ["Ni", "4g", 0, 0.2459, 0]], "relaxed_in": "r²SCAN", "starting_structure": "a calculated one from the Alexandria database"}, "ground_state": {"method": "r²SCAN", "program": "dft", "energy_above_hull_meV_per_atom": 22, "magnetic_order": "none"}, "notes_on_the_results": {"notes": ["The plasma frequency is 3.76 eV along a, 3.31 along b and 2.59 along c, with a root mean square of 3.26. On their own k-mesh, these sums have 0.57 states per eV and atom at the Fermi level.", "The resistivity times λ is 12.8 × 10⁻¹⁶ Ω m² along a, 16.7 along b and 31.2 along c, with a harmonic mean of 17.6.", "The remaining notes are on the crystal's structure and ground state.", "Another structure of this formula, one from Alexandria in space group Cmce, lies 13 meV per atom below the crystal."]}, "run_times": {"this_property": ["r²SCAN single point with band energies, 4 runs (5 atoms, 576 k-points): from 16 s (bands at 152 k-points) to 21 s (bands at 320 k-points) on 4 vCPUs (AMD EPYC), summing to 71 s.", "r²SCAN single point with band energies (5 atoms, 576 k-points, bands at 941 k-points): 9 s on 16 vCPUs (AMD EPYC).", "BoltzTraP2, band interpolation and Boltzmann transport, 3 runs (5 atoms, 5 bands): from 5 s (152 irreducible k-points) to 8 s (941 irreducible k-points) on 4 vCPUs (Intel Xeon), summing to 19 s.", "Together these used 8.4 vCPU-minutes."]}}